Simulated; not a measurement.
{"formula": "LaSi2", "space_group": "I4_1/amd", "property": "electron–phonon coupling and superconductivity", "method": {"name": "Harmonic phonons and their coupling to the electrons by linear response in r²SCAN, without spin–orbit coupling, and then the isotropic Eliashberg equations, with an assumed μ* of 0.13, the conventional value (arXiv:cond-mat/9604124), which we take at the phonons' root mean square energy", "program": "dft", "known_error": "In our tests on 39 superconductors it gave 0.3 to 5.5 times the measured transition temperature, and typically 1.3 times, on 20 its λ was typically 1.5 times the value inferred from experiment, and a few metals that hardly superconduct, or don't, got transitions of up to 12 K."}, "notes": ["The mesh of phonons stands for a supercell 12 Å wide. The electrons' smearing of 0.4 eV, with which the phonons were calculated, can hide a weak charge-density wave. For the sums over the Fermi surface, the phonons and their coupling were interpolated onto a much denser mesh.", "Our own script gets the gap at 0 K, which is Δ and not 2Δ, from the isotropic transition by Mitrović's fit, the coherence length from that gap, and the penetration depth from λ and the plasma energy, as means over directions for a crystal without defects."], "caution": "The crystal's structure or ground state is in some doubt; see the notes after the results.", "values": {"electron_phonon_coupling_lambda": 0.53, "lambda_by_the_element_that_moves": {"La": 0.18, "Si": 0.35}, "three_lowest_branches_share_of_lambda_percent": 21, "most_strongly_coupled_share_of_the_zone_that_gives_half_of_lambda_percent": 44, "superconducting_temperature_K": 1.9, "superconducting_temperature_at_other_mu_star_K": {"0.10": 3.1, "0.16": 1.0}, "superconducting_temperature_anisotropic_K": 1.9, "superconducting_temperature_by_mcmillans_formula_K": 2.2, "superconducting_temperature_by_allen_and_dynes_formula_K": 2.3, "superconducting_gap_meV": 0.29, "gap_spread_percent": 22, "london_penetration_depth_nm": 49, "coherence_length_nm": 320, "sommerfeld_coefficient_with_phonon_enhancement_mJ_per_K2_per_mol_of_formula_units": 4.9, "states_of_both_spins_at_fermi_level_per_eV_per_atom": 0.45, "plasma_energy_eV": 5.0, "root_mean_square_fermi_speed_1e6_m_per_s": 0.68, "coupling_weighted_logarithmic_mean_phonon_energy_meV": 20, "coupling_weighted_root_mean_square_phonon_energy_meV": 26, "lambda_times_mean_square_phonon_energy_meV2": 370, "phonon_energy_below_which_half_of_lambda_lies_meV": 22, "highest_phonon_energy_meV": 52}, "measured": ["The measured resistivity is 24 μΩ cm, the intrinsic part, at room temperature, on a polycrystalline film (Long et al., Applied Physics Letters, 1988).", "The measured superconducting critical temperature is 2.3 K, from the heat capacity (quoted by Ramakrishnan et al., arXiv:2408.17033, 2024).", "A measured resistivity includes scattering by defects, and in a magnet by spins.", "Measured: Sommerfeld coefficient 2 mJ/(K²·mol of atoms) (ThSi2 type, polycrystal).", "Measured: superconducting temperature 2.3 K (tetragonal)."], "structure": {"origin_choice": 2, "cell": {"a": 4.381, "c": 13.667}, "sites": [["La", "4a", 0, 0.75, 0.125], ["Si", "8e", 0, 0.25, 0.2897]], "relaxed_in": "r²SCAN", "starting_structure": "a calculated one from the Materials Project"}, "ground_state": {"method": "r²SCAN", "program": "dft", "energy_above_hull_meV_per_atom": 0, "magnetic_order": "none"}, "notes_on_the_results": {"notes": ["The anisotropic transition temperature is from equations that let the gap vary over the Fermi surface, and follow the density of states away from the Fermi level. At a quarter of that temperature, the middle 90% of the states at the Fermi level have gaps of 0.25 to 0.32 meV, a spread of 22% of their mean.", "With an eighth of the points on the mesh for the Fermi surface, λ comes out 5% higher, and the transition 0.5 K higher. That is usually mostly the coarser mesh's own error, and no error bar. The full mesh's density of states is within 3% of the converged one. The phonons' own mesh wasn't refined. The phonons were calculated directly at none of the wavevectors that would double the primitive cell, so an instability there could be missed.", "The remaining notes are on the crystal's structure and ground state.", "Learned potentials relaxed some other structures of this formula and put them higher, and DFT didn't calculate them, so one may still be lower."]}, "run_times": {"this_property": ["r²SCAN single point, 2 runs (6 atoms): 3 s (64 k-points) and 9 s (800 k-points) on 4 vCPUs (Intel Xeon 6975P-C).", "r²SCAN relaxation, 2 runs (6 atoms): 9 s (288 k-points, 6 steps) and 11 s (800 k-points, 5 steps) on 4 vCPUs (Intel Xeon 6975P-C).", "r²SCAN DFPT electron–phonon coupling with its ground state, Boltzmann resistivity and Eliashberg equations (6 atoms, 243 k-points, 9-point q-mesh, 9,000-point fine k- and q-mesh): 18 min on 16 vCPUs (AMD EPYC).", "Together these used 4.9 vCPU-hours."]}}